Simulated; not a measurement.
{"material": "amorphous B₅₃Si₄₇ oxynitride with 45% N", "nominal_atomic_percent": {"B": 21.93, "N": 26.38, "O": 32.24, "Si": 19.45}, "how_its_cells_were_made": "The learned potential PET-MAD-S 1.6 cooled 6 melts of about 100 atoms (starting temperature 3700 to 4200 K) at 100 to 120 K/ps, with its pressure corrected to DFT's, to 45% of their starting temperature, and then to 300 K in a few ps. VASP, in r²SCAN+rVV10 without spin, then relaxed each glass's atoms and volume at 0 K. Springs kept the hot anions from pairing. So fast a quench leaves more disorder than a real glass has, and the composition may really crystallise or unmix.", "caution": "Some of these results are doubtful; see the notes after them.", "cell": "Number 2 of 6. One cell's values scatter about the glass's.", "atoms_in_the_cell": {"B": 22, "N": 26, "O": 32, "Si": 19}, "structure": {"method": "A learned potential's quench, last relaxed in r²SCAN+rVV10 by our DFT code.", "cubic_cell_side_angstrom": 10.528, "positions_angstrom": {"B": [[8.95, 3.7, 5.23], [7.75, 1.78, 6.41], [7.02, 6.8, 6.0], [0.48, 7.57, 3.03], [9.35, 8.18, 6.93], [2.85, 7.5, 7.06], [0.53, 5.31, 2.68], [10.37, 10.11, 2.76], [8.95, 6.43, 1.84], [1.69, 3.96, 0.82], [2.88, 8.18, 2.91], [9.85, 4.26, 0.72], [7.41, 5.42, 1.04], [5.4, 6.61, 0.31], [4.92, 8.54, 5.9], [10.1, 2.21, 9.61], [10.44, 8.04, 9.19], [3.73, 4.14, 5.35], [10.05, 8.36, 1.07], [7.07, 8.26, 7.17], [1.16, 0.67, 8.26], [3.45, 7.49, 9.67]], "N": [[4.96, 0.03, 0.74], [3.58, 8.59, 6.47], [0.64, 4.62, 1.41], [6.24, 5.42, 0.14], [7.49, 6.1, 2.38], [1.09, 1.48, 7.08], [8.81, 5.15, 0.84], [7.75, 3.14, 5.93], [1.94, 7.49, 3.62], [0.1, 8.77, 2.4], [2.56, 3.35, 0.09], [3.75, 8.84, 2.14], [10.21, 6.44, 2.75], [9.0, 1.02, 6.39], [2.88, 7.08, 8.42], [1.27, 4.97, 3.87], [5.96, 7.71, 6.44], [0.19, 8.82, 10.41], [8.16, 7.38, 6.76], [10.22, 0.45, 1.63], [0.33, 0.95, 9.42], [1.79, 6.66, 6.4], [2.57, 3.21, 5.35], [10.27, 3.32, 5.63], [6.76, 5.58, 5.31], [9.88, 2.8, 0.41]], "O": [[4.9, 3.7, 5.94], [2.13, 10.2, 8.26], [0.33, 6.72, 9.0], [9.76, 8.59, 8.17], [8.85, 4.58, 4.19], [8.69, 2.24, 2.96], [3.34, 8.79, 10.02], [3.46, 0.73, 6.17], [9.69, 2.82, 8.42], [9.98, 8.87, 5.91], [2.1, 0.2, 0.75], [6.39, 1.19, 3.94], [5.93, 7.83, 0.72], [3.26, 2.51, 8.04], [5.2, 9.51, 4.96], [7.2, 9.36, 7.91], [4.07, 6.6, 10.51], [4.79, 10.35, 8.21], [5.51, 2.76, 9.96], [6.75, 1.85, 1.44], [0.69, 2.51, 3.13], [8.96, 7.59, 0.99], [1.67, 4.54, 8.32], [3.62, 5.44, 4.89], [6.53, 9.37, 2.73], [6.51, 3.74, 3.31], [6.54, 4.4, 7.97], [6.91, 0.69, 9.57], [7.83, 9.73, 4.9], [10.21, 0.06, 4.04], [4.23, 4.69, 8.9], [6.6, 1.28, 6.97]], "Si": [[9.31, 10.23, 5.34], [0.56, 10.46, 0.23], [5.71, 4.3, 9.39], [7.08, 2.27, 2.94], [2.12, 6.14, 4.78], [5.47, 9.1, 1.59], [5.95, 1.37, 0.16], [6.36, 0.18, 8.14], [10.03, 2.07, 2.03], [2.64, 2.05, 6.61], [10.14, 2.22, 6.93], [3.46, 10.1, 7.29], [2.93, 3.75, 9.04], [1.52, 6.12, 8.06], [6.42, 4.21, 6.33], [1.05, 3.41, 4.47], [7.36, 5.11, 3.74], [6.47, 10.12, 4.17], [3.41, 9.86, 0.68]]}}, "density": {"method": "The volume that VASP's r²SCAN+rVV10 gave after the learned potential's quench.", "known_error": "It was 4% from the measured density (root mean square) in 45 oxide glasses and dense films.", "g_per_cm3": 2.34}, "thermal_conductivity": {"method": "Calculated by the harmonic theory of Allen and Feldman, in r²SCAN+rVV10 without spin, by our plane-wave PAW DFT code. That relaxed the cell's atoms again at its volume, to 0.003 eV/Å, and found its force constants by perturbation theory, at 500 eV and Γ. They were interpolated to 4×4×4 wavevectors, with the long-ranged forces of the Born charges. A mode's diffusivity sums its couplings to the others by the heat flux, and we gave that sum's delta function a Gaussian's standard deviation of 2 meV, which is four spacings of the lower half of the modes. The modes have Bose–Einstein statistics, and the structure is frozen at every temperature. Anharmonicity, the long free paths of sound waves, any electrons' heat and a film's interfaces are left out.", "known_error": "It usually reads low, and it failed its check on films. For about 55 bulk oxide glasses at room temperature, it gave a median 0.8 of the measured value, and 0.65 to 1.1 for eight in ten. About a quarter of those were measured as diffusivities, which we multiplied by our own heat capacities. For 19 oxide and nitride films the median was 0.8 too, but that range was 0.5 to 1.6, and it predicted the changes between one laboratory's films no better than assuming none. In–Zn and In–Ga–Zn oxides read 0.45 to 0.75, and no oxide of Hf or Zr could be checked. Other temperatures are nearly unchecked, and the cold values can be much lower still, as Si₃N₄'s was at 100 K.", "at_300_k_w_per_m_k": 0.951, "along_x_y_and_z_at_300_k_w_per_m_k": [0.867, 0.988, 0.998], "by_temperature_w_per_m_k": {"100 K": 0.385, "150 K": 0.581, "200 K": 0.735, "250 K": 0.856, "300 K": 0.951, "400 K": 1.09, "500 K": 1.18, "600 K": 1.24}}, "dielectric_response": {"method": "Perturbation theory in r²SCAN+rVV10 by our DFT code, on a shifted 2×2×2 mesh, with the ions' part from the harmonic modes at Γ. One soft mode can dominate that part in a cell.", "known_error": "These weren't themselves checked against measurements. In 356 oxide cells both constants were a median 2% above those of a method in VASP, whose static constant erred by about 25% against measured oxides. That one was 1.6 to 1.8 times too high for five of nine films with much La or Zr, and only 0.4 to 0.6 of the four highest measured constants, those of Nb₂O₅, SrTa₂O₆, LaLuO₃ and a bismuth borate.", "electronic_dielectric_constant": 2.84, "static_dielectric_constant": 4.9, "mean_born_charges_e": {"B": 2.07, "N": -2.04, "O": -1.74, "Si": 3.33}}, "notes_on_the_results": {"caution": ["In this cell, as last relaxed in r²SCAN+rVV10 by our DFT code, boron has only two neighbours within 2 Å at 2 of 22 sites. The learned potential's fast quench often leaves such atoms, which a real glass needn't have. In r²SCAN+rVV10, cells with them typically have a harmonic mode at 1,800 to 2,100 cm⁻¹, which cells without them lack."]}, "run_times": ["r²SCAN+rVV10 relaxation, perturbation theory with a field and Allen–Feldman sums in our DFT code (99 atoms): 343 s on 16 vCPUs (AMD EPYC)."]}